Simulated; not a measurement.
{"formula": "Zn2Co3O8", "space_group": "P6_3mc", "property": "orbital make-up of the electronic states", "method": {"name": "r²SCAN+U (U = 2.3 eV on Co), with Löwdin's projections of the states", "program": "our DFT code", "known_error": "In our tests on eleven compounds of Cr to Ni, VASP's U, which acts on other orbitals than our DFT code's, gave the d states 1 to 9 points more of the valence edge, in one made the lowest empty state another band's, and moved the d states' centre up by up to 0.4 eV and the anion's p down by up to 0.6 in the five where those were compared, while another choice of orbitals often changes a share by 10 to 60% of itself."}, "notes": ["Our DFT code projects the states on free atoms' orbitals, made orthogonal by Löwdin's method, and our own script averages over energy, so counts and shares are approximate.", "A shell's centre is the mean energy of the middle 80% of its filled states, over all its element's atoms, and its marks are the means around their 10% and 90% points. Its count includes its share of the bonds, so a formally empty shell has one too.", "What a shell has below the lowest energy that is counted, as in the 2s bands of N, O and F, is left out, so its count can be short.", "In our tests against measurement (in arXiv:1505.05245 and arXiv:2007.11150), r²SCAN put the d states of Zn and Cd 1.6 to 3.2 eV too high.", "Energies are from the valence-band top, and states are counted down to −12 eV, or −17 for Zn 3d. A shell may have gaps between its marks, so its centre is a mean and needn't be a level. Weight in a distant band can pull a mark far out, and the centre too.", "The U lowers the filled states of the shell that it acts on and raises the empty ones, so these figures depend on its size.", "The shares of the highest filled and the lowest empty state are means over any states that are degenerate with them. Those within 0.3 eV can differ, since a flatter band nearby can outweigh that state.", "The rest of the states lies in shells that aren't named, such as most elements' outer s, or in no orbital, as between the atoms. Most metals' empty p shells aren't projected on, so their neighbours' counts and shares take in part of that weight.", "The remaining notes are on the crystal's structure and ground state.", "In our tests on oxides, the gap in r²SCAN with a U missed measured ones by 0.5 eV on average, and was about as often too wide as too narrow.", "r²SCAN+U can choose the wrong magnetic order, or give one to a crystal that really has none."], "caution": "The crystal's structure or ground state is in some doubt; see the notes after the results.", "values": {"filled_shells": {"Zn 3d": {"electrons_per_atom": 9.9, "centre_eV": -4.39, "lower_mark_eV": -5.7, "upper_mark_eV": -2.2}, "Co 3d": {"electrons_per_atom": 6.9, "centre_eV": -3.23, "lower_mark_eV": -5.9, "upper_mark_eV": -0.9}, "O 2p": {"electrons_per_atom": 5.0, "centre_eV": -3.18, "lower_mark_eV": -6.0, "upper_mark_eV": -0.5}}, "shares_within_0.3_eV_of_the_valence_band_top_percent": {"O 2p": 77, "Zn 3d": 11, "Co 3d": 10, "the rest": 2}, "shares_within_0.3_eV_of_the_conduction_band_bottom_percent": {"Co 3d": 69, "O 2p": 28, "Zn 3d": 1, "the rest": 2}, "shares_of_the_highest_filled_state_percent": {"O 2p": 80, "Zn 3d": 12, "Co 3d": 7, "the rest": 1}, "shares_of_the_lowest_empty_state_percent": {"Co 3d": 73, "O 2p": 24, "Zn 3d": 1, "the rest": 2}}, "structure": {"cell": {"a": 5.645, "c": 9.215}, "sites": [["Zn", "2b", "1/3", "2/3", 0], ["Zn", "2b", "1/3", "2/3", 0.3956], ["Co", "6c", 0.1639, 0.8361, 0.6812], ["O", "2a", 0, 0, 0.0746], ["O", "2b", "1/3", "2/3", 0.7886], ["O", "6c", 0.1569, 0.8431, 0.2804], ["O", "6c", 0.4815, 0.5185, 0.5658]], "relaxed_in": "r²SCAN+U (U = 2.3 eV on Co)", "starting_structure": "a calculated one from the Materials Project"}, "ground_state": {"method": "r²SCAN+U", "program": "our DFT code", "energy_above_hull_meV_per_atom": 112, "magnetic_order": "antiferromagnetic"}, "notes_on_the_results": {"notes": ["The remaining notes are on the crystal's structure and ground state.", "Learned potentials relaxed some other structures of this formula and put them higher, and DFT didn't calculate them, so one may still be lower.", "The electrons with a U may settle in several states, and this is the lowest that a search found in this cell."]}, "run_times": {"this_property": ["Our DFT code, r²SCAN+U single point with density of states (52 atoms, 45 k-points, 360-point k-mesh for the density of states, spin-polarised): 14 min on 16 vCPUs (AMD EPYC)."]}}